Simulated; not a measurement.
{"film": "amorphous In–Ga oxide (In:Ga = 1:2)", "defect": "one added H", "method": "Plane-wave PAW DFT in VASP 6.6.1, with the potentials In_d, Ga_d_GW, Zn, O and H, at 450 eV, in a periodic amorphous cell of about 72 metal atoms, made self-consistent at the one k-point (¼, ¼, ¼). Each run begins with a rough one in PBEsol, which in a charged cell gives a BRMIX warning, as it starts from neutral atoms. Every run is a single point at a structure that r²SCAN relaxed in our DFT code, in a cell that a learned potential had quenched. A defect's structure is a minimum from a search about one site. It needn't be the lowest there, nor its charge the stable one. The cell has one defect for about 100 O, and a uniform background cancels any charge. Its O are matched to the perfect film's by the least movement, which also names any vacant site, and a distance from the defect is from the nearest of that site and its H. r²SCAN and LAK are meta-GGAs, and HSE06 is a screened hybrid. A shift is a core electron's binding energy, as XPS sees it, less its element's mean in the perfect cell. An initial-state shift has no hole, and is that of the depth of r²SCAN's 1s level, for the metals too. A shift with the hole comes from the cost in total energy of taking an electron from one atom's O 1s, In 3d, Ga 2p or Zn 2p shell and out of the cell, while the valence electrons relax, without spin, and the atoms and the other core electrons are held. That cost less the 1s level's depth is set against its mean over eight O, or two atoms of that metal, drawn at random from the perfect cell, and the difference is added to the initial-state shift. A defect's cell is aligned with the perfect one on the levels of the half of the atoms that lie furthest from the defect. The atoms described are any hydroxyl's O, the nearest metal to any H on metal and, where electrons are trapped, the nearby metal or pair of metals whose spheres gain most s electrons in r²SCAN. Beside an H, those must also match the metals that hold the electrons in our DFT code. If that leaves no O or no metal, the most changed one is added, which is that within 4 Å whose 1s level the defect moves most, up or down. In, Ga and Zn count as bonded to O within 2.65, 2.35 and 2.5 Å, and to H within 2.45, 2.2 and 2.25, and H to O within 1.3.", "film's_making": "The film is modelled by 8 cubic, periodic and stoichiometric cells of 180 atoms, with no surface and no hydrogen of their own. A learned potential cooled each from a melt, at 10 K/ps from 1,900 to 700 K, at no pressure. r²SCAN relaxed the cells to zero pressure, though a cube keeps a shear stress of about 1 GPa, and aged them: it put a vacancy (neutral, and +2) or a proton at each O, or a hydride beside each metal atom, relaxed, undid that and relaxed again, and kept any form that was over 0.04 eV lower with no O–O or metal–metal bond. A wider search can still find lower ones. A sputtered or ALD film isn't made so, and its structure may differ.", "known_errors": "An initial-state shift can have the wrong sign beside a defect: in our first 450 or so defects, r²SCAN's hole added 0.4 to 1.0 eV at a hydroxyl, and took 0.3 to 1.0 eV from a metal with trapped electrons, 0.2 ± 0.1 from a hydride's metal and 0.1 ± 0.2 from an O beside a vacancy. Beside a charged defect that was alone, with no free carriers, the shifts would be roughly 0.2 eV higher for each positive charge and lower for each negative one, which can be 100% of them, and that isn't added. The few drawn atoms leave the zero of the shifts with a hole unsure by about 0.04 eV, or 8% of a shift of 0.5 eV. In five defects' cells, a cutoff of 600 eV or four k-points moved r²SCAN's shifts by at most 0.01 eV, or 2% of their mean size. Between gases, such shifts were within about 5% of those of PySCF with all electrons, though each metal had only two or three gases. No larger cell was tried, and no second code has repeated a film.", "lab_check": "Against hydroxyls' measured O 1s shifts in eight crystalline hydroxides and oxyhydroxides, r²SCAN's were 14% (0.16 eV) off on average, mostly too small, which passes our bar of 25%. LAK's and HSE06's were 12% off. In amorphous InGaZnO₄, ZnGa₂O₄ and ZnAl₂O₄, seven separations of O 1s from a metal's line, less the same in that metal's own oxide, were 92% (0.23 eV) off in r²SCAN, which misses that bar, though the sources themselves scatter by 0.1 to 0.3 eV. The shifts of metal–metal bonds in GaSe and InSe had the right sign and were 33% too small, but are too few for a test. No shift at a vacancy or a hydride was checked.", "series": "XPS shifts: added H atoms in amorphous In–Ga oxide (In:Ga = 1:2)", "cell": {"name": "cell 8, site 95", "atoms_with_no_defect": "In24 Ga48 O108", "side_Å": 13.18, "film's_density_g/cm³": 5.82}, "charge": "−1", "hydrogen_is": "a hydroxyl", "atoms_within_4_Å_of_the_defect_or_described_below,_by_their_numbers_in_this_cell,_xyz_in_Å": "H 180: 0.00 0.00 0.00; O 95: 0.10 0.00 -0.97; O 83: -0.07 1.65 1.55; Ga 37: 0.41 1.77 -1.53; O 144: -0.43 -1.48 1.82; Ga 46: -1.49 -1.93 0.44; Ga 63: 1.69 1.78 1.27; O 151: 2.52 0.15 1.27; O 126: -2.78 -0.71 -0.04; In 17: 0.88 -1.65 -2.21; O 103: -0.67 -2.63 -1.10; O 146: 1.94 2.17 -0.58; O 104: -1.02 2.75 -0.96; In 3: 1.66 -1.78 2.09; Ga 70: -1.23 2.85 0.90; Ga 36: 3.23 -0.47 -0.34; O 123: 2.53 -2.21 0.18; O 133: 2.74 -0.65 -2.10; In 16: -2.97 -0.50 -2.15; O 86: 0.63 1.63 -3.30; Ga 28: -3.81 0.77 0.62; Ga 41: -1.82 0.17 -4.42", "about_this_form": ["A wider search in r²SCAN has since found a lower form at this site and charge.", "Its H is bonded as at charge +1, and metals nearby trap the two further electrons. Except in Ga-rich films with no In, such forms nearly always lie over their site's form at +1 in HSE06, even with the Fermi level at the conduction edge.", "The film doesn't go back once this defect is undone, so its changes include a lasting rearrangement."], "atoms": [{"line": "O 1s of atom 95", "is": "a hydroxyl's O", "neighbours_(and_how_many_O_each_metal_has)": "Ga at 1.88 Å (4 O), In at 2.21 Å (5 O); H at 0.975 Å", "from_the_defect_Å": 0.97, "in_the_perfect_film": "Ga at 1.82 Å (5 O), In at 2.10 Å (5 O), In at 2.21 Å (5 O)", "moved_from_there_Å": 2.5, "initial-state_shift_in_r²SCAN_eV": 0.59, "of_which_the_change_from_the_perfect_film_eV": 0.62, "shift_with_the_hole_eV": {"r²SCAN": 1.19, "LAK": 1.33, "HSE06": 1.18}}, {"line": "Ga 2p of atom 41", "is": "a metal with a share of the trapped electrons", "neighbours": "O at 1.86, 2.02 and 2.02 Å; nearest metal In at 2.64 Å", "from_the_defect_Å": 4.79, "in_the_perfect_film": "O at 1.82, 1.85, 1.91, 2.12 and 2.16 Å; nearest metal Ga at 2.88 Å", "moved_from_there_Å": 0.19, "s_electrons_gained_in_r²SCAN": 0.13, "initial-state_shift_in_r²SCAN_eV": 0.38, "of_which_the_change_from_the_perfect_film_eV": 0.06, "shift_with_the_hole_eV": {"r²SCAN": -0.13, "LAK": -0.08, "HSE06": -0.14}}, {"line": "In 3d of atom 16", "is": "a metal with a share of the trapped electrons", "neighbours": "O at 2.12, 2.15, 2.22 and 2.25 Å; nearest metal Ga at 2.64 Å", "from_the_defect_Å": 3.7, "in_the_perfect_film": "O at 2.07, 2.08, 2.10, 2.14 and 2.21 Å; nearest metal Ga at 2.97 Å", "moved_from_there_Å": 0.55, "s_electrons_gained_in_r²SCAN": 0.1, "initial-state_shift_in_r²SCAN_eV": -0.05, "of_which_the_change_from_the_perfect_film_eV": 0.13, "shift_with_the_hole_eV": {"r²SCAN": -0.43, "LAK": -0.46, "HSE06": -0.47}}], "other_atoms_within_4_Å": {"columns": "the atom (and its neighbours), its distance from the defect in Å, its initial-state shift in r²SCAN, and the change in that from the perfect film, in eV", "rows": ["O 83 (Ga2) 2.26 -0.85 0.12", "Ga 37 (4 O) 2.38 -0.26 -0.11", "O 144 (In2Ga) 2.38 -0.56 -0.05", "Ga 46 (4 O) 2.48 -0.48 -0.03", "Ga 63 (4 O) 2.76 -0.20 -0.01", "O 151 (InGa2, was InGa3) 2.82 0.14 -0.11", "O 126 (InGa2) 2.86 -0.18 -0.02", "In 17 (5 O) 2.89 -0.14 0.03", "O 103 (In2Ga) 2.93 -0.15 -0.11", "O 146 (InGa2) 2.97 0.12 0.01", "O 104 (InGa2) 3.09 -0.30 -0.18", "In 3 (6 O) 3.21 -0.25 -0.07", "Ga 70 (4 O) 3.23 -0.57 0.02", "Ga 36 (4 O) 3.28 0.15 -0.26", "O 123 (InGa2) 3.36 0.14 0.01", "O 133 (InGa2) 3.51 -0.76 -0.95", "O 86 (InGa2) 3.73 -0.43 -0.04", "Ga 28 (5 O) 3.93 -0.28 0.17"]}, "initial-state_shifts_in_r²SCAN_of_the_cell's_107_O_other_than_a_hydroxyl's": {"mean_change_from_the_perfect_film_of_the_10_within_4_Å_eV": -0.13, "greatest_eV": {"here": 0.77, "at_the_same_sites_in_the_perfect_film": 0.97}, "number_over_+0.8_eV": {"here": 0, "at_the_same_sites_in_the_perfect_film": 3}}, "rough_addition_to_the_shifts_beside_the_defect_if_it_were_alone,_with_no_background_or_free_carriers,_as_a_point_charge_in_the_film's_calculated_static_permittivity_eV": -0.2, "mean_seconds_for_one_hole_on_16_vCPUs,_with_the_last_two_starting_from_r²SCAN's_orbitals": {"the start in PBEsol": 257, "r²SCAN": 416, "LAK": 571, "HSE06": 2807}, "run_times": ["r²SCAN ground state, with core levels and field gradients, in VASP, 2 runs (180 to 181 atoms): 716 to 852 s each on 16 vCPUs (AMD EPYC).", "single points with a core hole in r²SCAN, then LAK, then HSE06, in VASP, 3 runs (181 atoms): 3,970 to 4,158 s each on 16 vCPUs (AMD EPYC, Intel Xeon).", "LAK ground state, with core levels and field gradients, in VASP (181 atoms): 774 s on 16 vCPUs (Intel Xeon).", "HSE06 ground state, with core levels and field gradients, in VASP (181 atoms): 2,682 s on 16 vCPUs (Intel Xeon)."]}